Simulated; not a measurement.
{"formula": "ZrNb4", "space_group": "C2/m", "property": "plasma frequency and Fermi velocity", "method": {"name": "r²SCAN", "program": "The DFT code and BoltzTraP2 26.3.1", "known_error": "In our tests on 28 metals, its plasma frequencies missed the measured ones by 13% in the median and were mostly too high, most of all in the magnets Fe and FeSn, at 1.7 and 2.6 times the measured."}, "notes": ["BoltzTraP2 interpolated the bands from 9202 irreducible k-points. The sums over the Fermi surface are at 300 K, without spin–orbit coupling. The plasma frequency is Drude's, unscreened. All electrons are taken to have one mean free path λ, which isn't calculated. Correlations that make electrons heavier are left out."], "structure": {"cell": {"a": 13.957, "b": 4.645, "c": 2.946, "beta": 98.01}, "sites": [["Zr", "2a", 0, 0, 0], ["Nb", "4i", 0.2032, 0, 0.7986], ["Nb", "4i", 0.3958, 0, 0.5593]], "relaxed_in": "r²SCAN", "starting_structure": "a calculated one from the Alexandria database"}, "values": {"plasma_frequency_eV": 5.94, "rms_fermi_velocity_1e5_m_per_s": 4.16, "resistivity_times_mean_free_path_1e-16_ohm_m2": 6.37, "lowest_plasma_frequency_eV": 5.73, "highest_plasma_frequency_eV": 6.16, "resistivity_times_mean_free_path_along_best_axis_1e-16_ohm_m2": 5.87, "resistivity_times_mean_free_path_along_worst_axis_1e-16_ohm_m2": 6.82}, "ground_state": {"method": "r²SCAN", "program": "dft", "energy_above_hull_meV_per_atom": 64, "magnetic_order": "none"}, "notes_on_the_results": {"notes": ["The plasma frequency is 6.16 eV at 14° from the normal to the ab plane, 5.94 along b and 5.73 at 14° from a, with a root mean square of 5.94. On their own k-mesh, these sums have 1.48 states per eV and atom at the Fermi level.", "The resistivity times λ is 5.87 × 10⁻¹⁶ Ω m² at 13° from the normal to the ab plane, 6.50 along b and 6.82 at 13° from a, with a harmonic mean of 6.37.", "The remaining notes are on the crystal's structure and ground state.", "The crystal's relaxation began in space group P-1 with 5 atoms in the primitive cell, and ended within 0.03 Å of the higher symmetry of space group C2/m."]}, "run_times": {"this_property": ["r²SCAN single point with band energies, 11 runs (5 atoms, 490 k-points): from 10 s (bands at 434 k-points) to 20 s (bands at 2,301 k-points) on 16 vCPUs (AMD EPYC), summing to 2.5 min.", "BoltzTraP2, band interpolation and Boltzmann transport, 3 runs (5 atoms, 7 bands): from 10 s (434 irreducible k-points) to 54 s (2,993 irreducible k-points) on 4 vCPUs (AMD EPYC), summing to 77 s.", "BoltzTraP2, band interpolation and Boltzmann transport (5 atoms, 7 bands, 9,202 irreducible k-points): 3.8 min on 32 vCPUs (Intel Xeon).", "Together these used 2.8 vCPU-hours."]}}